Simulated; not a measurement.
{"formula": "MoP", "space_group": "I4_1md", "property": "shifts of the vibrations at Γ with pressure", "method": {"name": "harmonic modes at Γ, from force constants by perturbation theory in r²SCAN, in cells with 2% less and more volume, with the shape and atoms relaxed", "program": "The DFT code, with our own scripts for the modes and their slopes", "known_error": "In our only test on a metal, Sb, the slope was nearly twice the measured one, while in 14 insulators without moments, half of 62 measured slopes, all under 10 cm⁻¹ per GPa, were met within 0.4."}, "notes": ["A Grüneisen parameter is −d ln ν/d ln V, and a slope is that times the frequency over the bulk modulus, both at zero pressure and 0 K.", "In our tests, two codes' Grüneisen parameters differed by up to 0.15 for lines above 170 cm⁻¹, and mostly by up to 0.4 for those from 90 to 150, and none under 90 was compared. For a line near 90 cm⁻¹ that pressure softens fast, they were −5.9 and −4.4.", "In our tests on 20 non-magnetic metals in r²SCAN, 1.5 times the k-points along each axis changed the highest line's Grüneisen parameter by 3% or less in 18, and by 10 and 14% in the other two.", "The k-points can move a metal's low modes far: in our tests a denser mesh raised one by half in one metal, and made a large imaginary one real in another."], "caution": "Some of these results are doubtful; see the notes after them.", "structure": {"cell": {"a": 3.211, "c": 11.209}, "sites": [["Mo", "4a", 0, 0, 0], ["P", "4a", 0, 0, 0.4178]], "relaxed_in": "r²SCAN", "starting_structure": "a calculated one from the Alexandria database"}, "values": {"highest_mode_slope_cm-1_per_GPa": 2.4, "highest_mode_gruneisen_parameter": 1.22, "least_gruneisen_parameter_of_modes_from_50_cm-1": 1.22, "modes": [{"frequency_cm-1": 149, "symmetry": "E", "allowed_in": "Raman and infrared", "gruneisen_parameter": 1.9, "slope_cm-1_per_GPa": 1.2, "kinetic_energy_and_motion": "Mo 83%, P 17%"}, {"frequency_cm-1": 239, "symmetry": "B1", "allowed_in": "Raman", "gruneisen_parameter": 2.16, "slope_cm-1_per_GPa": 2.2, "kinetic_energy_and_motion": "Mo 99%"}, {"frequency_cm-1": 347, "symmetry": "E", "allowed_in": "Raman and infrared", "gruneisen_parameter": 1.68, "slope_cm-1_per_GPa": 2.5, "kinetic_energy_and_motion": "P 81%, Mo 19%; stretches Mo–P"}, {"frequency_cm-1": 387, "symmetry": "A1", "allowed_in": "Raman and infrared", "gruneisen_parameter": 1.46, "slope_cm-1_per_GPa": 2.5, "kinetic_energy_and_motion": "P 76%, Mo 24%; stretches Mo–P"}, {"frequency_cm-1": 403, "symmetry": "E", "allowed_in": "Raman and infrared", "gruneisen_parameter": 1.91, "slope_cm-1_per_GPa": 3.4, "kinetic_energy_and_motion": "P 77%, Mo 23%; stretches Mo–P"}, {"frequency_cm-1": 441, "symmetry": "B1", "allowed_in": "Raman", "gruneisen_parameter": 1.22, "slope_cm-1_per_GPa": 2.4, "kinetic_energy_and_motion": "P 99%"}], "bulk_modulus_GPa": 229, "percent_change_of_axes_for_1_percent_of_volume": {"a": 0.29, "c": 0.43}}, "measured": ["Measured on MoP (WC-type hexagonal, P-6m2): bulk modulus 213 GPa (powder, 300 K, high-pressure synchrotron XRD)."], "ground_state": {"method": "r²SCAN", "program": "dft", "energy_above_hull_meV_per_atom": 46, "magnetic_order": "none"}, "notes_on_the_results": {"notes": ["If it's really a metal, free electrons largely hide the infrared lines.", "A separate calculation of its harmonic spectrum, by frozen waves, found no imaginary mode at its own wavevectors.", "The remaining notes are on the crystal's structure and ground state.", "The crystal lies 46 meV per atom above another structure of this formula, a measured one (COD 1539074) in space group P-6m2."]}, "run_times": {"this_property": ["r²SCAN relaxation in a fixed cell, 5 runs (4 atoms, 3,888 k-points): from 6 s (1 step) to 12 s (3 steps) on 16 vCPUs, summing to 41 s.", "r²SCAN DFPT Γ-point phonons with their ground state, 3 runs (4 atoms, 3,456 k-points): 8.4 to 13 min each on 16 vCPUs (AMD EPYC), summing to 31 min.", "Together these used 8.5 vCPU-hours."]}}